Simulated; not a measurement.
{"formula": "Nb12IrGa3", "space_group": "Pmmm", "property": "Mössbauer parameters", "of": {"nucleus": "193Ir"}, "method": {"name": "r²SCAN", "program": "dft", "known_error": "These runs use's own PAW data, which differ from the ground state's."}, "notes": ["Spin–orbit coupling is left out, which can move the gradients at and beside Ir. In our tests it moved some heavy elements' by next to nothing, and Bi's in Bi₂Se₃ by over half.", "Where the asymmetry is near 1, the signs and Vzz's axis say little."], "structure": {"cell": {"a": 5.154, "b": 5.143, "c": 10.349}, "sites": [["Nb", "2m", 0, 0.254, 0], ["Nb", "2n", 0, 0.2475, 0.5], ["Nb", "2s", 0.5, 0, 0.1189], ["Nb", "2s", 0.5, 0, 0.3705], ["Nb", "4x", 0.2537, 0.5, 0.248], ["Ir", "1f", 0.5, 0.5, 0], ["Ga", "1h", 0.5, 0.5, 0.5], ["Ga", "2q", 0, 0, 0.2522]], "relaxed_in": "r²SCAN", "starting_structure": "a calculated one from the Alexandria database"}, "values": {"sites": {"Ir": {"isomer_shift_mm_per_s": 1.8, "quadrupole_splitting_mm_per_s": 0.16, "Vzz_1e21_V_per_m2": 0.93, "asymmetry": 0.83, "Vzz_axis": "along c"}}}, "ground_state": {"method": "r²SCAN", "program": "dft", "energy_above_hull_meV_per_atom": 17, "magnetic_order": "none"}, "notes_on_the_results": {"notes": ["The parameters are for atoms at rest. Velocities are for the γ ray of 73 keV. The splitting has the sign of eQVzz, for the ground level's tabulated quadrupole moment Q of +751 mb (Stone, IAEA, INDC(NDS)-0833, 2021).", "At Ir, a coarser mesh of k-points changes the quadrupole splitting by 0.02 mm/s.", "By Löwdin's projections in the DFT code, Ir's d orbitals hold 7.77 electrons, and dxy + dx²−y² − (dxz + dyz)/2 − dz² is −0.01, with z along the axis of Vzz. These counts move charge from anions to cations, so they compare only between sites with like neighbours, and to about 0.03 electron. A positive imbalance makes Vzz more positive, but uneven p orbitals, which aren't counted, often outweigh it.", "The isomer shift is against Ir metal, from the density at the nucleus by a straight line that is fitted to the measured shifts of 7 sites. So few sites make the known error itself unsure, and five of them are complex ions, which we calculated in salts of our own choice."]}, "run_times": {"this_property": ["r²SCAN single point with electric field gradients (16 atoms, 648 k-points): 82 s on 4 vCPUs (Intel Xeon).", "r²SCAN single point with electric field gradients on a coarser k-mesh as a check (16 atoms, 320 k-points): 62 s on 4 vCPUs (Intel Xeon).", "r²SCAN single point (16 atoms, 320 k-points): 18 s on 16 vCPUs (AMD EPYC).", "Together these used 14 vCPU-minutes."]}}